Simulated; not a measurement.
{"formula": "Y3Ag2Al7", "space_group": "R-3m", "property": "Raman spectrum", "method": {"name": "harmonic modes at Γ, from force constants by perturbation theory in r²SCAN", "program": "The DFT code, with our own scripts for the modes and their symmetries", "known_error": "In our tests on 8 metals, half of 23 measured Raman lines were met within 2.1%, but three were 13 to 15% off."}, "notes": ["The lines' areas aren't calculated.", "The k-points can move a metal's low modes far: in our tests a denser mesh raised one by half in one metal, and made a large imaginary one real in another."], "caution": "Some of these results are doubtful; see the notes after them.", "structure": {"cell": {"a": 5.536, "c": 26.249}, "sites": [["Y", "3a", 0, 0, 0], ["Y", "6c", 0, 0, 0.1423], ["Ag", "6c", 0, 0, 0.3356], ["Al", "3b", 0, 0, 0.5], ["Al", "18h", 0.1631, 0.8369, 0.2501]], "relaxed_in": "r²SCAN", "starting_structure": "a calculated one from the Materials Cloud three-dimensional crystals database, as copied in the data set Massive Atomic Diversity"}, "values": {"lines_allowed_by_symmetry": 9, "strongest_line_cm-1": null, "strongest_line_percent_of_area": null, "strongest_line_efficiency_1e-9_per_cm_per_sr": null, "total_efficiency_1e-9_per_cm_per_sr": null, "lines": [{"frequency_cm-1": 97, "symmetry": "Eg", "kinetic_energy_and_motion": "Ag 96%"}, {"frequency_cm-1": 132, "symmetry": "A1g", "kinetic_energy_and_motion": "Ag 97%"}, {"frequency_cm-1": 137, "symmetry": "Eg", "kinetic_energy_and_motion": "Al 53%, Y 47%"}, {"frequency_cm-1": 158, "symmetry": "A1g", "kinetic_energy_and_motion": "Y 99%"}, {"frequency_cm-1": 195, "symmetry": "Eg", "kinetic_energy_and_motion": "Y 51%, Al 48%"}, {"frequency_cm-1": 260, "symmetry": "Eg", "kinetic_energy_and_motion": "Al 96%"}, {"frequency_cm-1": 266, "symmetry": "A1g", "kinetic_energy_and_motion": "Al 100%"}, {"frequency_cm-1": 290, "symmetry": "Eg", "kinetic_energy_and_motion": "Al 99%"}, {"frequency_cm-1": 392, "symmetry": "A1g", "kinetic_energy_and_motion": "Al 98%"}], "optical_modes_by_where_symmetry_allows_them": {"Raman": "4A1g + 5Eg", "infrared": "5A2u + 6Eu", "neither Raman nor infrared": "A1u + A2g"}}, "ground_state": {"method": "r²SCAN", "program": "dft", "energy_above_hull_meV_per_atom": 0, "magnetic_order": "none"}, "notes_on_the_results": {"notes": ["In r²SCAN the crystal has no gap, so any laser would be in resonance.", "A separate calculation of its harmonic spectrum, by frozen waves, found no imaginary mode at its own wavevectors."]}, "run_times": {"this_property": ["r²SCAN DFPT Γ-point phonons with their ground state (12 atoms, 392 k-points): 11 min on 16 vCPUs (AMD EPYC)."]}}